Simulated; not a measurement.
{"property": "core-level binding energies and their shifts (XPS)", "surface": "α-cristobalite SiO₂(101) with 2.4 OSiMe₃ and 2.4 OH per nm²", "species": "TaCl5 (tantalum pentachloride), adsorbed whole. Its Ta is bonded to 1 O of the surface. It accepts 1 hydrogen bond.", "structure_from": "r²SCAN+rVV10 in our DFT code relaxed it, after a search with a learned potential. It's the lowest structure found in which the adsorbate stays whole, and its reactions, which may lead lower, weren't searched for. In that functional it lies at -0.90 eV from the clean slab and the free adsorbate.", "series": ["Core levels after adsorption of compounds of Ta on α-cristobalite SiO₂(101) with 2.4 OSiMe₃ and 2.4 OH per nm², changing the ligands", "Core levels after adsorption of the compounds MCl5 on α-cristobalite SiO₂(101) with 2.4 OSiMe₃ and 2.4 OH per nm², changing the central atom M", "Core levels after adsorption of TaCl5 on the metals, nitrides and oxides that meet in selective deposition, changing the surface", "Core levels after adsorption of TaCl5 on α-cristobalite SiO₂(101), changing how the surface is ended"], "slab": "The slab was cut from the bulk crystal, with two sheets of tetrahedra. Its lowest layers are held at the bulk's places, and their cut bonds are capped with H. Its top was annealed with the learned potential PET-MAD-S 1.6, and r²SCAN+rVV10 then chose among several forms. SiMe₃ took the place of H in half of the silanols. Here its cell has 64 O, 36 Si, 48 H, 12 C, Ta and 5 Cl in all, on 1.63 nm², which makes 0.61 of the added species per nm². The groups are crowded, and this is one of several ways to place them.", "definition": "A binding energy is the energy that takes one electron out of that atom's core shell, with the other electrons relaxed and the nuclei held, as in the main line of an X-ray photoelectron spectrum (XPS). It counts from the clean face's vacuum level, with the substrate's own lines held where they are on the clean face, as spectra are aligned in practice. A measured spectrum counts from the sample's Fermi level, and so lies several eV lower, so it's the distances between the lines here, the substrate's included, that compare with one. A shift is this line less the other, so that a positive one is a higher binding energy. Its initial-state part is the change in the depth of the shell's Kohn–Sham level without a hole, and its final-state part is the rest, which is negative where the hole is better screened. Satellites, multiplets and vibrations are left out.", "method": "Plane-wave PAW DFT in VASP 6.6.1, in r²SCAN, HSE06 and PBEsol, all on that one structure, with a cutoff of 450 eV, real-space projectors, Gaussian smearing of 0.05 eV, the Γ point, and the Coulomb kernel cut off across the vacuum. The PAW files are O, Si_GW, H, C, Ta_pv and Cl_GW. Each energy is the difference of two self-consistent total energies, with and without the hole (ΔSCF). The hole is spherical and has no spin, and the rest of the core is frozen. The runs have no spin. The electron leaves the slab. Our own classical correction turns the thin slab, with a hole in every cell, into a thick solid with one hole. It treats the hole as a charge in a layered dielectric (after Komsa and Pasquarello, Phys. Rev. Lett. 110, 095505, 2013), whose permittivity is the slab's own answer to a field in r²SCAN. With a hole the bands' fillings are held, with few or no empty bands, so VASP's warnings of too few bands and of their order are expected. The energy is minimised until a step gains under 3 meV, or for at most 16 steps (twice, if those still gain over 30), in PBEsol from the ground state's orbitals, and then in each other functional from the last one's. That aims at the state which grows out of the ground state, though where the hole pulls an empty level down, electrons can drift into it. Charges are Bader's, from critic2, and count the hole's own. They're only a rough guide to a shift, since a hole makes its atom's basin swell, and the border between two atoms of one element moves easily. So a species' gain of Bader electrons overstates what the hole draws from the slab, most of all where its atom is bonded to the surface. A bond here is a distance within about 0.4 Å of the sum of two covalent radii.", "scale": "The calculation gives only differences, so each functional is made to match one measured line of each element, which no shift depends on: Ta 4f7/2 at 21.6 eV from the Fermi level in tantalum (as given by the X-Ray Data Booklet), with HSE06 made to match r²SCAN on TaCl5 gas instead; Cl 2p3/2 at 207.39 eV in HCl gas (as given by Beach, 1985); O 1s at 539.9 eV in H2O gas (as given by Ozaki et al., 2016); Si 2p3/2 at 107.1 eV in SiH4 gas (our estimate from the 107.3 eV that Ozaki et al., 2016 give for Si 2p, which we take for the doublet's centre). ", "known_errors": "Our lab check was on OH, water and small molecules on oxides, half of them on TiO₂. r²SCAN missed 14 measured shifts between two lines of one element in one sample by 0.30 eV on average, or 11% of their mean size (HSE06 by 0.31 eV and PBEsol by 0.29 eV), and by 1.1 at most, and had the right sign in 14 of the 14 of 0.2 eV or more. It missed 4 distances between lines of unlike elements by 0.34 eV on average, or 0.16% (HSE06 by 0.26 eV and PBEsol by 0.53 eV), and by 0.5 at most. That met our own marks. It had no case like this one, with such a species on this sort of substrate, so these values' errors may be larger. A transition metal's own line in a compound is less sure: r²SCAN missed 6 measured shifts of Ti, Cr, Fe and Co between gases by 0.45 eV on average, or 18% (HSE06 by 0.30 eV). The scale of Ta is set in a metallic crystal, and carries over to other materials less well. On such scales r²SCAN's binding energies of gases were off from measurements by -0.1 to +0.1 eV for Sn, -1.2 to -0.3 eV for Ti, -1.1 to -0.3 eV for Cr, +0.3 to +0.4 eV for Fe and +0.2 to +0.9 eV for Co (at most 0.3%), and no other element was tested. A distance between such a line and another element's has that error too, and shifts between like compounds should be surer. On the molecules by which we chose the PAW files, r²SCAN's shifts differed on average from those of all-electron PySCF, whose whole core relaxes, by 0.19 eV for Ta (6%; 3 molecules; 0.07 eV in the final-state part alone), 0.09 eV for Cl (3%; 7 molecules; 0.03 eV in the final-state part alone), 0.03 eV for O (2%; 8 molecules; 0.05 eV in the final-state part alone) and 0.18 eV for Si (7%; 6 molecules; 0.11 eV in the final-state part alone). In tests on a few insulators and semiconductors, a line moved by 0.03 eV on average and 0.16 at most with the holes twice as far apart, at the same coverage (21 holes, in PBEsol); by 0.03 eV on average and 0.10 at most with a thicker slab (9 holes, in PBEsol); by 0.01 eV on average and 0.08 at most with a finer k-mesh (15 holes, in PBEsol); by 0.03 eV on average and 0.13 at most with a cutoff of 600 eV and exact projectors (9 holes, in r²SCAN). Between our thin slabs of one compound, the distance of the substrate's own lines from each other varies by up to about 0.4 eV (0.7 in SrTiO₃). No shift of a surface species from a free molecule was checked against measurements, and such a one also has the error of the face's vacuum level. The lines are for this coverage, and include the field of the species in the other cells. In three PBEsol tests outside metals, a quarter of the coverage moved a line by 0.14 to 0.37 eV, or 14 to 27% of the species' change to the vacuum level. A line also depends on its structure: bonds 0.02 Å shorter moved one molecule's Hf 4f by 0.22 eV.", "substrate": {"about": "Its own lines are of a hole on one atom near the clean slab's middle, which is only 7 Å under its outermost atoms, moved by their initial-state shifts to the mean of that element's atoms there.", "binding_energy_eV": {"Si 2p3/2": {"r²SCAN": 107.84, "HSE06": 107.87, "PBEsol": 107.58}, "O 1s": {"r²SCAN": 537.27, "HSE06": 537.23, "PBEsol": 537.22}}, "electronic_permittivity_in_the_slab's_middle_in_r²SCAN": 2.2, "change_of_the_vacuum_level_from_the_clean_face's_in_r²SCAN_eV": 0.4}, "lines": [{"line": "Ta 4f7/2", "atom": "Ta1", "which_is": "Ta in TaCl5, bonded to 5 Cl, and to O of the surface", "atoms_like_it_with_itself": 1, "bond_lengths_ang": {"Cl": [2.26, 2.31, 2.32, 2.32, 2.36], "surface O": [2.28]}, "height_over_the_clean_face's_outermost_heavy_atom_ang": -1.2, "doubt": "Its energy was slow to settle, probably as electrons drifted into a level that the hole pulls down. So every functional's value may include some or all of that transfer, and a measured line may be split, or lie higher. ", "binding_energy_eV": {"r²SCAN": 32.18, "HSE06": 32.24, "PBEsol": 31.5}, "shifts": [{"from": "free TaCl5's Ta bonded to 5 Cl", "eV": {"r²SCAN": -1.66, "HSE06": -1.6, "PBEsol": -1.75}, "initial-state_part_in_r²SCAN_eV": -0.68, "final-state_part_in_r²SCAN_eV": -0.98}], "in_r²SCAN": {"bader_charge_without_and_with_the_hole_e": [2.55, 2.25], "species'_gain_of_bader_electrons_with_the_hole": 0.23, "correction_for_the_hole's_images_already_included_eV": 2.16}}, {"line": "Cl 2p3/2", "atom": "Cl2", "which_is": "Cl in TaCl5, bonded to Ta", "atoms_like_it_with_itself": 4, "bond_lengths_ang": {"Ta": [2.32]}, "height_over_the_clean_face's_outermost_heavy_atom_ang": -1.5, "binding_energy_eV": {"r²SCAN": 203.93, "HSE06": 203.94, "PBEsol": 203.89}, "shifts": [{"from": "free TaCl5's Cl bonded to Ta (the mean of 5 such atoms, at 205.97 eV in r²SCAN, which lie from 205.54 to 206.26)", "eV": {"r²SCAN": -2.03, "HSE06": -2.06, "PBEsol": -2.07}, "initial-state_part_in_r²SCAN_eV": -1.12, "final-state_part_in_r²SCAN_eV": -0.91}], "in_r²SCAN": {"bader_charge_without_and_with_the_hole_e": [-0.51, 0.09], "species'_gain_of_bader_electrons_with_the_hole": 0.12, "range_of_the_like_atoms'_initial-state_shifts_from_this_one_eV": [-0.08, 0.11], "correction_for_the_hole's_images_already_included_eV": 2.15}}, {"line": "Cl 2p3/2", "atom": "Cl3", "which_is": "Cl in TaCl5, bonded to Ta", "atoms_like_it_with_itself": 1, "bond_lengths_ang": {"Ta": [2.26]}, "height_over_the_clean_face's_outermost_heavy_atom_ang": 0.8, "binding_energy_eV": {"r²SCAN": 204.67, "HSE06": 204.7, "PBEsol": 204.59}, "shifts": [{"from": "free TaCl5's Cl bonded to Ta (the mean of 5 such atoms, at 205.97 eV in r²SCAN, which lie from 205.54 to 206.26)", "eV": {"r²SCAN": -1.3, "HSE06": -1.3, "PBEsol": -1.38}, "initial-state_part_in_r²SCAN_eV": -0.49, "final-state_part_in_r²SCAN_eV": -0.81}], "in_r²SCAN": {"bader_charge_without_and_with_the_hole_e": [-0.48, 0.12], "species'_gain_of_bader_electrons_with_the_hole": 0.13, "correction_for_the_hole's_images_already_included_eV": 2.23}}, {"line": "O 1s", "atom": "O4", "which_is": "surface O bonded to H and Si, and to Ta of the species", "atoms_like_it_with_itself": 1, "bond_lengths_ang": {"H": [0.97], "Si": [1.69], "species Ta": [2.28]}, "height_over_the_clean_face's_outermost_heavy_atom_ang": -3.3, "binding_energy_eV": {"r²SCAN": 538.82, "HSE06": 538.82, "PBEsol": 538.67}, "shifts": [{"from": "the substrate's own line", "eV": {"r²SCAN": 1.56, "HSE06": 1.59, "PBEsol": 1.45}, "initial-state_part_in_r²SCAN_eV": 1.67, "final-state_part_in_r²SCAN_eV": -0.11}], "in_r²SCAN": {"bader_charge_without_and_with_the_hole_e": [-1.47, null], "correction_for_the_hole's_images_already_included_eV": 2.09}}], "agreement_of_the_functionals": {"shifts_whose_sign_they_agree_on": 4, "shifts_whose_sign_they_disagree_on": 0, "their_mean_span": "0.10 eV, or 6% of the shifts' mean size"}, "clean_face's_top_atoms'_binding_energies_in_r²SCAN_eV": ["O bonded to H and Si, 3.3 Å deep: 537.76", "O bonded to 2 Si, 2.7 Å deep: 536.72"], "structure": {"about": "In Å, with z along the outward normal. The atoms with lines are numbered, and the rest of the species and the slab's nearest atoms follow.", "cell_ang": [[12.857, 0.0, 0.0], [-2.052, 12.692, 0.0], [0.0, 0.0, 23.0]], "atoms": ["Ta1 0.00 0.00 0.00", "Cl2 -1.88 1.33 -0.26", "Cl3 -0.58 -0.79 2.04", "O4 0.59 0.79 -2.06", "Cl 2.01 -1.22 -0.10", "Cl 1.23 1.86 0.63", "Cl -0.98 -1.65 -1.28", "H 0.68 1.76 -2.01", "Si 0.64 0.14 -3.61", "H 3.62 -1.87 -1.81", "H -2.50 -2.95 0.39", "O 1.45 1.19 -4.52", "O 1.42 -1.26 -3.51", "O -0.85 -0.10 -4.16", "H -0.69 3.73 0.96", "H 2.42 4.41 1.19", "H 4.83 -1.37 0.46", "H 3.99 1.12 1.36", "H 3.83 2.82 1.78", "O -3.25 -0.45 -3.10", "H -4.14 -0.42 1.08", "O 0.53 -3.74 -3.15", "O -2.07 -3.72 -3.56", "H 0.13 -3.79 0.96", "O 4.31 -2.47 -2.12", "C -2.93 -3.92 0.16", "O -2.27 1.98 -3.51", "C 4.53 2.06 1.41", "H -3.53 -3.82 -0.75", "O 0.99 3.66 -3.88", "Si 2.09 2.68 -4.53"]}, "run_times": ["the ground state of a slab in VASP, in PBEsol and then r²SCAN and then HSE06, with its answer to a field (166 atoms): 1,762 s on 16 vCPUs (AMD EPYC).", "a core hole of a slab in VASP, in PBEsol and then r²SCAN and then HSE06, 4 runs (166 atoms): 839 to 1,469 s each on 16 vCPUs (AMD EPYC)."]}